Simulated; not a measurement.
{"formula": "BaNi2V2O8", "space_group": "R-3", "property": "electronic permittivity and Born charges", "method": {"name": "HSE06 perturbation theory, with the ions held, on the structure from r²SCAN+U (U = 2.4 eV on Ni and 1 eV on V), in its magnetic order", "program": "dft", "known_error": "In our tests of HSE06 on 15 magnetic insulators, beside four in which it gave no value or didn't finish, the electronic permittivity was typically 6% from the measured one, and no crystal's mean error was much over 10%, except in two compounds of Eu, whose values were 20 and 51% too high."}, "notes": ["The indices and the reflectance, at normal incidence, hold well below the gap and above the vibrations, and the polarisability is by Clausius and Mossotti's relation. A single permittivity is a mean over directions, and the single index and the reflectance follow from the mean electronic permittivity. The principal indices are listed lowest first, and the birefringence is their spread.", "Tensors have x along a and y in the plane of a and b, and a Born tensor is that of the atom at its site's listed position, with a row for each direction of the field. An element's sites are numbered in the structure's order.", "The structure's stability wasn't tested in HSE06.", "The remaining notes are on the crystal's structure and ground state.", "In our tests on oxides of divalent Mn or Ni, the gap in r²SCAN with a U was mostly too narrow, by up to 1.8 eV.", "r²SCAN+U can choose the wrong magnetic order, or give one to a crystal that really has none."], "structure": {"cell": {"a": 5.021, "c": 22.643}, "sites": [["Ba", "3a", 0, 0, 0], ["Ni", "6c", 0, 0, 0.1694], ["V", "6c", 0, 0, 0.425], ["O", "6c", 0, 0, 0.3516], ["O", "18f", 0.0028, 0.3448, 0.781]], "relaxed_in": "r²SCAN+U (U = 2.4 eV on Ni and 1 eV on V)", "starting_structure": "a measured one from the Crystallography Open Database"}, "values": {"electronic_permittivity": 4.05, "refractive_index": 2.01, "principal_refractive_indices": [1.976, 2.029, 2.029], "birefringence": 0.052, "reflectance_below_the_gap": 0.113, "electronic_polarisability_Å3_per_formula_unit": 19.8, "electronic_permittivity_tensor": [[4.12, 0, 0], [0, 4.12, 0], [0, 0, 3.91]], "born_charges_e": [{"site": "Ba", "mean": 2.81, "tensor": [[2.78, 0.09, 0], [-0.09, 2.78, 0], [0, 0, 2.86]]}, {"site": "Ni", "mean": 2.25, "tensor": [[2.38, 0, 0], [0, 2.38, 0], [0, 0, 1.99]]}, {"site": "V", "mean": 3.98, "tensor": [[4.01, -0.04, 0], [0.04, 4.01, 0], [0, 0, 3.91]]}, {"site": "O1", "mean": -1.77, "tensor": [[-1.06, 0, 0], [0, -1.06, 0], [0, 0, -3.19]]}, {"site": "O2", "mean": -1.95, "tensor": [[-3.26, -0.12, -0.97], [-0.12, -1.21, 0.06], [-0.81, 0.06, -1.38]]}]}, "ground_state": {"method": "r²SCAN+U", "program": "dft", "energy_above_hull_meV_per_atom": 0, "magnetic_order": "antiferromagnetic"}, "run_times": {"this_property": ["HSE06 single point (13 atoms, 25 k-points, spin-polarised): 65 s on 16 vCPUs (AMD EPYC).", "HSE06 DFPT permittivity and Born charges with their ground state (13 atoms, 25 k-points, spin-polarised): 9.0 min on 16 vCPUs (AMD EPYC).", "Together these used 2.7 vCPU-hours."]}}